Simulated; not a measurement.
{"formula": "Y3ZrCu4", "space_group": "P4/mmm", "property": "electric field gradients and quadrupole couplings", "method": {"name": "r²SCAN", "program": "dft", "known_error": "In our tests on 74 crystals, none a known magnet or with a U, 83 quadrupole couplings lay typically 10% from the measured ones, but small ones can be far off, and in four salts with nearly degenerate d orbitals Fe's Mössbauer splittings were mostly 1.6 to 3 times too large."}, "notes": ["The gradients are for atoms at rest. Vzz is the tensor's principal value of largest size. A coupling is the size of eQVzz/h, for the isotope's tabulated quadrupole moment Q (Stone, IAEA, INDC(NDS)-0833, 2021). A site's number counts its element's sites in the structure's order.", "The gradients are those of the magnetic state, whose order, uneven filling of the orbitals or slight distortion can give a site a gradient or an asymmetry that the structure's symmetry forbids. Where it makes a site's atoms differ, the largest is given. An NQR line leaves out the hyperfine field of that order, which would split it."], "caution": "Some of these results are doubtful; see the notes after them.", "values": {"sites": {"Y1": {"Vzz_1e21_V_per_m2": -0.1, "asymmetry": 0.0}, "Y2": {"Vzz_1e21_V_per_m2": -3.01, "asymmetry": 0.0}, "Zr": {"Vzz_1e21_V_per_m2": 7.43, "asymmetry": 0.0, "isotope": "91Zr", "quadrupole_coupling_size_MHz": 31.6, "highest_NQR_line_MHz": 9.49}, "Cu1": {"Vzz_1e21_V_per_m2": 0.13, "asymmetry": 0.0, "Vzz_axis": "along c", "isotope": "63Cu", "quadrupole_coupling_size_MHz": 0.692, "highest_NQR_line_MHz": 0.346}, "Cu2": {"Vzz_1e21_V_per_m2": -0.6, "asymmetry": 0.0, "Vzz_axis": "along c (towards a neighbouring Cu)", "isotope": "63Cu", "quadrupole_coupling_size_MHz": 3.19, "highest_NQR_line_MHz": 1.59}}}, "structure": {"cell": {"a": 3.407, "c": 13.689}, "sites": [["Y", "1a", 0, 0, 0], ["Y", "2g", 0, 0, 0.2558], ["Zr", "1b", 0, 0, 0.5], ["Cu", "2h", 0.5, 0.5, 0.1259], ["Cu", "2h", 0.5, 0.5, 0.3967]], "relaxed_in": "r²SCAN", "starting_structure": "a calculated one from the Alexandria database"}, "ground_state": {"method": "r²SCAN", "program": "dft", "energy_above_hull_meV_per_atom": 41, "magnetic_order": "ferromagnetic", "kind_of_order_is_decided_in_this_method": false}, "notes_on_the_results": {"notes": ["By Löwdin's projections, Cu1's d orbitals hold 9.69 electrons, and dxy + dx²−y² − (dxz + dyz)/2 − dz² is +0.01, with z along the axis of Vzz; Cu2's d orbitals hold 9.67 electrons, and dxy + dx²−y² − (dxz + dyz)/2 − dz² is 0.00, with z along the axis of Vzz. These counts move charge from anions to cations, so they compare only between sites with like neighbours, and to about 0.03 electron. A positive imbalance makes Vzz more positive, but uneven p orbitals, which aren't counted, often outweigh it.", "At Y1, Y2 and Zr, a coarser mesh of k-points may change the gradient by up to a quarter, or by 0.04 × 10²¹ V/m² where it is small.", "The remaining notes are on the crystal's structure and ground state.", "The magnetic order is undecided, since the lowest states are too close to rank with confidence. DFT often gives a metal weak moments that the real one lacks, so this one's may not be real."]}, "run_times": {"this_property": ["r²SCAN single point with electric field gradients, 2 runs (8 atoms, spin-polarised): 43 s (1,176 k-points) and 62 s (2,592 k-points) on 16 vCPUs (AMD EPYC).", "r²SCAN single point (8 atoms, 576 k-points, spin-polarised): 1.8 min on 4 vCPUs (AMD EPYC).", "Together these used 35 vCPU-minutes."]}}